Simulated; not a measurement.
{"formula": "CaLa3C", "space_group": "P2_1/c", "property": "relaxed structure and formation energy", "method": {"name": "r²SCAN", "program": "dft", "known_error": "On alloys and other crystals with few anions or none in our tests, it missed measured formation enthalpies by 0.05 eV per atom and volumes by 1.5% on average. Its competing phases and elements may have used any of our builds. Put on one zero, their energies agreed within 0.13 meV per atom in nine of ten, but about one magnetic run in fifty ended in another state."}, "notes": ["The hull is built from a list of measured and predicted phases of these elements, in the same method. Most of those were relaxed by a learned potential and then loosely by DFT, which in a few left the potential's cell as it was.", "The states at the Fermi level are averaged over about 0.1 eV.", "A label such as La1 counts that element's sites, in the structure's order.", "Our list of phases has no other structure of this formula, so none was compared.", "r²SCAN can give a metal moments that are too large, or that the real one lacks, and can choose the wrong order."], "caution": "Some of these results are doubtful; see the notes after them.", "values": {"formation_energy_eV_per_atom": -0.078, "energy_above_hull_meV_per_atom": 56, "cohesive_energy_eV_per_atom": 4.38, "band_gap_eV": 0.0, "states_at_fermi_level_per_eV_per_atom": 0.65, "unenhanced_sommerfeld_coefficient_mJ_per_K2_per_mol_of_atoms": 1.52, "density_g_per_cm3": 4.65, "volume_Å3_per_atom": 33.48, "magnetic_order": "ferromagnetic", "kind_of_order_is_decided_in_this_method": false, "net_moment_μB_per_formula_unit": 0.96, "dimensions_of_bonding": 3, "is_polar": false, "nearest_neighbours_Å": {"La–C": 2.47, "Ca–Ca": 3.84}, "neighbours": {"Ca": "3 Ca (2 at 3.84 and 1 at 4.04 Å) and 9 La at 3.98 to 4.15 Å [anticuboctahedron]", "La1": "1 C at 2.47 Å, 6 La at 3.65 to 4.02 Å and 5 Ca at 3.98 to 4.08 Å", "La2": "2 C at 2.59 and 2.60 Å (92° apart), 9 La at 3.61 to 4.02 Å and 3 Ca (1 at 3.98, 1 at 3.99 and 1 at 4.15 Å)", "La3": "3 C (1 at 2.65, 1 at 2.74 and 1 at 2.86 Å), 11 La at 3.65 to 3.91 Å and 1 Ca at 4.02 Å", "C": "6 La at 2.47 to 2.86 Å [CLa₆ octahedron, uneven bonds, angles 87 to 96°]"}, "lowest_mixture_of_other_formulas": [{"formula": "La2C", "space_group": "R-3m", "share_of_atoms": 0.6, "formation_energy_eV_per_atom": -0.223, "structure_is_by_analogy": true}, {"formula": "Ca", "share_of_atoms": 0.2}, {"formula": "La", "share_of_atoms": 0.2}], "energy_above_that_mixture_meV_per_atom": 56}, "structure": {"cell": {"a": 10.172, "b": 6.747, "c": 9.914, "beta": 100.25}, "sites": [["Ca", "4e", 0.0609, 0.1053, 0.1916], ["La", "4e", 0.2189, 0.6107, 0.0696], ["La", "4e", 0.3295, 0.08, 0.9441], ["La", "4e", 0.4403, 0.5723, 0.8185], ["C", "4e", 0.438, 0.743, 0.5535]], "relaxed_in": "r²SCAN", "before_relaxation": {"source": "a calculated one from the Alexandria database", "space_group": "P2_1/c", "cell": {"a": 10.012, "b": 6.683, "c": 9.88, "beta": 100.02}, "sites": [["Ca", "4e", 0.0592, 0.1061, 0.1895], ["La", "4e", 0.2183, 0.6111, 0.0707], ["La", "4e", 0.3313, 0.0796, 0.9477], ["La", "4e", 0.4325, 0.5673, 0.8173], ["C", "4e", 0.4377, 0.7496, 0.5579]]}}, "notes_on_the_results": {"notes": ["DFT reaches this structure both by itself and after a learned potential has taken the relaxation's first steps. No distortion of lower symmetry was looked for, except any that an order of spins or orbitals brings, so the crystal may be unstable against one.", "A rougher run with slight opposed spins ended close enough in energy to parallel spins that those may not be the lowest, so the kind of order isn't decided.", "Through its 1 C, La1 shares corners with 5 La (La–C–La 88 to 176°). Through its 2 C, La2 shares an edge with 1 La, and corners with 8 La (La–C–La 88 to 177°). Through its 3 C, La3 shares an edge with 1 La, and corners with 13 La (La–C–La 88 to 177°). That count leaves out Ca.", "The formation energy is relative to fcc Ca, double hcp La and graphite."]}, "run_times": {"relaxation_and_ground_state": ["The learned potential PET-MAD, first guess at the structure, which DFT may not use (20 atoms): 11 s on 4 vCPUs (Intel Xeon).", "r²SCAN single point, 2 runs (20 atoms, 18 k-points, spin-polarised): 2.2 to 2.7 min each on 4 vCPUs (Intel Xeon).", "r²SCAN single point, 11 runs (20 atoms): from 20 s (72 k-points, light settings) to 3.8 min (72 k-points, spin-polarised, light settings) on 16 vCPUs (Intel Xeon), summing to 22 min.", "r²SCAN relaxation, 3 runs (20 atoms): from 32 s (60 k-points, 7 steps) to 2.7 min (60 k-points, spin-polarised, 6 steps) on 16 vCPUs (Intel Xeon), summing to 5.1 min.", "r²SCAN single point with band energies (20 atoms, 144 k-points, bands at 136 k-points, spin-polarised): 5.0 min on 16 vCPUs (Intel Xeon).", "Together these used 9.0 vCPU-hours."]}}